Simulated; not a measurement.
{"formula": "Sc3IrIn3Ge2", "space_group": "P-62m", "property": "relaxed structure and formation energy", "method": {"name": "r²SCAN", "program": "dft", "known_error": "On alloys and other crystals with few anions or none in our tests, it missed measured formation enthalpies by 0.05 eV per atom and volumes by 1.5% on average. Its competing phases and elements may have used any of our builds. Put on one zero, their energies agreed within 0.13 meV per atom in nine of ten, but about one magnetic run in fifty ended in another state."}, "notes": ["A learned potential took the relaxation's first steps, and DFT finished it. No distortion of lower symmetry was looked for, except any that an order of spins or orbitals brings, so the crystal may be unstable against one.", "The values with spin–orbit coupling rest on a further run, with no atom moved. All the others leave it out.", "The hull is built from a list of measured and predicted phases of these elements, in the same method. Most of those were relaxed by a learned potential and then loosely by DFT, which in a few left the potential's cell as it was.", "In our tests the cohesive energies of 22 transition metals missed by 0.4 eV per atom on average, and a compound carries its elements' errors in proportion.", "The states at the Fermi level are averaged over about 0.1 eV.", "The formation energy is relative to hcp Sc (ferromagnetic in r²SCAN, unlike the real metal; the moments lower that metal by about 40 meV per Sc atom), fcc Ir, tetragonal In and diamond Ge.", "Our list of phases has no other structure of this formula, so none was compared."], "structure": {"cell": {"a": 7.072, "c": 4.151}, "sites": [["Sc", "3f", 0.4001, 0, 0], ["Ir", "1a", 0, 0, 0], ["In", "3g", 0.7493, 0, 0.5], ["Ge", "2d", "1/3", "2/3", 0.5]], "relaxed_in": "r²SCAN", "before_relaxation": {"source": "a calculated one from the Alexandria database", "space_group": "P-62m", "cell": {"a": 7.13, "c": 4.162}, "sites": [["Sc", "3f", 0.3995, 0, 0], ["Ir", "1a", 0, 0, 0], ["In", "3g", 0.7487, 0, 0.5], ["Ge", "2d", "1/3", "2/3", 0.5]]}}, "values": {"formation_energy_eV_per_atom": -0.678, "energy_above_hull_meV_per_atom": 42, "cohesive_energy_eV_per_atom": 4.47, "band_gap_eV": 0.0, "states_at_fermi_level_per_eV_per_atom": 0.28, "unenhanced_sommerfeld_coefficient_mJ_per_K2_per_mol_of_atoms": 0.65, "density_g_per_cm3": 7.55, "volume_Å3_per_atom": 19.97, "magnetic_order": "none", "formation_energy_with_spin_orbit_eV_per_atom": -0.678, "band_gap_with_spin_orbit_eV": 0.0, "states_at_fermi_level_with_spin_orbit_per_eV_per_atom": 0.28, "dimensions_of_bonding": 3, "is_polar": false, "nearest_neighbours_Å": {"In–Ge": 2.7, "Ir–In": 2.73, "Sc–Ir": 2.83}, "neighbours": {"Sc": "1 Ir at 2.83 Å, 4 Ge at 3.00 Å and 6 In at 3.23 Å", "Ir": "6 In at 2.73 Å and 3 Sc at 2.83 Å", "In": "2 Ge at 2.70 Å, 2 Ir at 2.73 Å, 2 In at 3.07 Å and 6 Sc at 3.23 Å [distorted cuboctahedron]", "Ge": "3 In at 2.70 Å and 6 Sc at 3.00 Å"}, "shortest_distances_of_other_pairs_Å": {"Sc–Sc": 3.74}, "lowest_mixture_of_other_formulas": [{"formula": "ScIn3", "space_group": "Pm-3m", "share_of_atoms": 0.444, "formation_energy_eV_per_atom": -0.396, "structure_is_from": "the Materials Project"}, {"formula": "ScIrGe", "space_group": "Pnma", "share_of_atoms": 0.333, "formation_energy_eV_per_atom": -1.035, "structure_is_from": "the Materials Project"}, {"formula": "ScGe", "space_group": "Cmcm", "share_of_atoms": 0.222, "formation_energy_eV_per_atom": -0.895, "structure_is_from": "the Materials Project"}], "energy_above_that_mixture_meV_per_atom": 42}, "notes_on_the_results": {"notes": ["No lower state came from starting with parallel spins."]}, "run_times": {"relaxation_and_ground_state": ["The learned potential PET-MAD, first guess at the structure, which DFT may not use (9 atoms): 10 s on 4 vCPUs (AMD EPYC).", "r²SCAN single point, 5 runs (9 atoms): from 12 s (225 k-points, light settings) to 24 s (588 k-points) on 4 vCPUs (AMD EPYC), summing to 95 s.", "r²SCAN relaxation (9 atoms, 243 k-points, 5 steps): 32 s on 4 vCPUs (Intel Xeon).", "r²SCAN relaxation (9 atoms, 588 k-points, 4 steps): 16 s on 16 vCPUs (AMD EPYC).", "r²SCAN single point with band energies (9 atoms, 360 k-points, bands at 134 k-points): 16 s on 16 vCPUs (AMD EPYC).", "r²SCAN single point with density of states (9 atoms, 112 k-points, 896-point k-mesh for the density of states): 18 s on 4 vCPUs (AMD EPYC).", "r²SCAN+SOC single point with density of states (9 atoms, 112 k-points, 896-point k-mesh for the density of states): 17 s on 16 vCPUs (AMD EPYC).", "Together these used 23 vCPU-minutes."]}}